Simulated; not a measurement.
{"formula": "ZnGeO3", "space_group": "R3c", "property": "Seebeck coefficient against doping and temperature", "of": {"carriers": "holes"}, "method": {"name": "Boltzmann equation at a constant relaxation time, on HSE06's bands with spin–orbit coupling, as our own script fitted them to its levels and r²SCAN's", "program": "The DFT code and BoltzTraP2 26.3.1"}, "notes": ["BoltzTraP2 interpolated the bands from 147 k-points that symmetry leaves distinct, and misses further points near the edges by about 1 meV.", "Each mass is that of one parabolic band with as many holes and the same conductivity or Seebeck coefficient.", "The values without an axis are for grains of all orientations side by side.", "While one sign of carrier conducts, the coefficient depends on how the relaxation time changes with energy, and not on its length. The second set of values has scattering in proportion to the density of states, which in doped crystals missed measurements by more, nearly always falling short, and sometimes had the wrong sign.", "Doping only moves the Fermi level in the static crystal's bands, which is crude at 10²¹ per cm³. Phonon drag and polarons are left out, and whether the crystal can be so doped or so heated isn't calculated.", "The remaining notes are on the crystal's structure and ground state.", "The gap of an oxide of Zn, Cd, In or tetravalent Sn in r²SCAN is often half the real one."], "caution": "Some of these results are doubtful; see the notes after them.", "values": {"net_doping_per_cm3": [1e+18, 1e+19, 1e+20, 1e+21], "seebeck_coefficient_microvolt_per_K": {"300 K": [738, 540, 342, 146], "600 K": [803, 605, 407, 210], "900 K": [842, 643, 445, 248]}, "seebeck_coefficient_with_scattering_by_density_of_states_microvolt_per_K": {"300 K": [715, 516, 319, 127], "600 K": [774, 575, 377, 179], "900 K": [805, 607, 408, 210]}, "seebeck_coefficient_by_axis_microvolt_per_K": {"a": {"300 K": [739, 540, 342, 147], "600 K": [803, 605, 406, 209], "900 K": [840, 641, 443, 245]}, "c": {"300 K": [737, 538, 340, 146], "600 K": [805, 606, 408, 212], "900 K": [847, 649, 451, 254]}}, "conductivity_over_relaxation_time_1e18_per_ohm_m_s": {"300 K": [0.0094, 0.094, 0.95, 10], "600 K": [0.0097, 0.097, 0.97, 9.7], "900 K": [0.009, 0.09, 0.9, 8.8]}, "conductivity_over_relaxation_time_by_axis_1e18_per_ohm_m_s": {"a": {"300 K": [0.011, 0.11, 1.1, 11], "600 K": [0.011, 0.11, 1.1, 11], "900 K": [0.01, 0.1, 1.0, 9.8]}, "c": {"300 K": [0.0072, 0.072, 0.72, 7.6], "600 K": [0.0074, 0.074, 0.74, 7.4], "900 K": [0.007, 0.07, 0.69, 6.9]}}, "fermi_level_below_the_valence_band_top_eV": {"300 K": [-0.16, -0.1, -0.04, 0.04], "600 K": [-0.36, -0.24, -0.12, 0.01], "900 K": [-0.59, -0.41, -0.23, -0.04]}, "conductivity_mass_in_electron_masses": {"300 K": [3.0, 3.0, 3.0, 2.8], "600 K": [2.9, 2.9, 2.9, 2.9], "900 K": [3.1, 3.1, 3.1, 3.2]}, "seebeck_mass_in_electron_masses": {"300 K": [6.7, 6.7, 6.6, 5.9], "600 K": [5.5, 5.5, 5.5, 5.2], "900 K": [4.9, 4.9, 4.9, 4.8]}, "highest_power_factor_over_relaxation_time_1e10_W_per_m_K2_s": {"300 K": 22, "600 K": 43, "900 K": 54}, "doping_at_that_power_factor_per_cm3": {"300 K": 9e+20, "600 K": 1e+21, "900 K": 1e+21}, "seebeck_coefficient_at_that_power_factor_microvolt_per_K": {"300 K": 159, "600 K": 210, "900 K": 248}, "gap_of_these_bands_eV": 3.67}, "structure": {"cell": {"a": 5.016, "c": 13.051}, "sites": [["Zn", "6a", 0, 0, 0], ["Ge", "6a", 0, 0, 0.2238], ["O", "18b", 0.0542, 0.345, 0.2967]], "relaxed_in": "r²SCAN", "starting_structure": "a calculated one from the Open Quantum Materials Database"}, "ground_state": {"method": "r²SCAN", "program": "dft", "energy_above_hull_meV_per_atom": 81, "magnetic_order": "none"}, "notes_on_the_results": {"notes": ["The bands are r²SCAN's, corrected by a fit to HSE06's own levels at 47 k-points. Near the edges the fit misses a point that is left out of it by about 4 meV, on average.", "The bands have a gap of 3.67 eV, against a gap of 2.44 eV in r²SCAN with spin–orbit coupling.", "Within 0.3 eV of their top, the valence bands have maxima at Γ (one valley, shared by 2 bands).", "The highest power factor is sought among the dopings of 10¹⁷ to 10²¹ per cm³ that give the coefficient the carriers' own sign, and leave the Fermi level within 0.5 eV of the gap. At 600 and 900 K it is still rising at one of those limits.", "The remaining notes are on the crystal's structure and ground state.", "Another structure of this formula, one from the Materials Project in space group R-3, lies 65 meV per atom below the crystal."], "on_the_method": {"known_error": "In our only tests with gaps over 1 eV in r²SCAN, on three oxides and TiCoSb, whose gaps reach 2.2 eV, it fell short of all 14 measured coefficients, typically by a third."}}, "run_times": {"this_property": ["r²SCAN+SOC single point with band energies, 2 runs (10 atoms, 98 k-points): 12 s (bands at 49 k-points) and 16 s (bands at 102 k-points) on 16 vCPUs (AMD EPYC).", "r²SCAN+SOC single point with band energies, 3 runs (10 atoms, 98 k-points): from 16 s (bands at 10 k-points) to 19 s (bands at 18 k-points) on 4 vCPUs (AMD EPYC), summing to 51 s.", "Gaussian-process model of a hybrid's correction to the bands, 3 runs: 1 to 2 s each on 4 vCPUs (Intel Xeon), summing to 5 s.", "HSE06+SOC single point with band energies, 2 runs (10 atoms, 50 k-points, light settings): 86 s (bands at 21 k-points) and 88 s (bands at 16 k-points) on 16 vCPUs (AMD EPYC).", "BoltzTraP2, band interpolation and Boltzmann transport (10 atoms, 16 bands, 147 irreducible k-points): 12 s on 4 vCPUs (Intel Xeon).", "BoltzTraP2, band interpolation and search for valleys (10 atoms, 16 bands, 147 irreducible k-points): 3 s on 4 vCPUs (Intel Xeon).", "Together these used 59 vCPU-minutes."]}}